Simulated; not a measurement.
{"formula": "CaYSb", "space_group": "I4/mmm", "property": "optical response and colour of a metal", "method": {"name": "r²SCAN+rVV10", "program": "dft", "known_error": "In our tests on 21 metals, its reflectance near 633 nm missed the measured one by 4 percentage points in the median, but by 19 to 28 in copper, TiN and AuAl₂, and in an earlier test by 38 in VN."}, "notes": ["The spectrum is that of independent particles, without local fields or spin–orbit coupling. The free electrons' damping isn't calculated, but taken as 0.1 eV. The transitions between bands are smeared by 0.1 eV, and their lifetimes, which would smooth peaks and dips, are left out.", "A reflectance is a flat surface's at normal incidence, and the colour is that of its mirror reflection in daylight. They and ε are means over polarisations. The film is free-standing and has that mean ε, and the sunlight is AM1.5G. The sphere is far smaller than the wavelength, and a value for a range is a mean over photon energy. The dip is the lowest clear local minimum from 390 to 750 nm, and its place is only rough.", "These are the figures of the magnetic order that is given, and can change much with that order. The plasma energy and colour can be far off if the moments are false.", "The lowest plasmon is taken as the first energy at which ε₁ rises through zero with an ε₂ under 2, or under 5 if that zero is sharp. The strongest peak of energy loss can lie far higher. Over 8 eV ε₁ often grazes zero, so the plasmon can be many eV wide, and another zero could have counted. Its energy hasn't been tested against measurement."], "caution": "The crystal's structure or ground state is in some doubt; see the notes after the results.", "structure": {"cell": {"a": 4.513, "c": 16.877}, "sites": [["Ca", "4c", 0, 0.5, 0], ["Y", "4e", 0, 0, 0.1804], ["Sb", "4e", 0, 0, 0.3624]], "relaxed_in": "r²SCAN+rVV10", "starting_structure": "a calculated one from the Alexandria database"}, "values": {"unscreened_plasma_energy_of_free_electrons_eV": 2.36, "least_unscreened_plasma_energy_over_polarisations_eV": 1.11, "polarisation_of_plasmon_and_onset": "across c", "lowest_plasmon_eV": 13.22, "interband_onset_eV": null, "reflectance_percent": {"450 nm": 40, "550 nm": 32, "633 nm": 28, "650 nm": 28}, "permittivity_at_633_nm": {"ε1": 6.7, "ε2": 5.7}, "dip_in_reflectance": {"wavelength_nm": 700, "reflectance_percent": 27}, "interband_ε2": {"0.5 eV": 15, "0.75 eV": 12, "1 eV": 14, "1.25 eV": 12, "1.5 eV": 9.0, "2 eV": 5.6, "3 eV": 13, "5 eV": 9.1}, "colour_CIELAB": {"L*": 63, "a*": 1, "b*": -10, "C*": 10}, "sunlight_absorbed_by_an_opaque_piece_percent": 63, "daylight_through_a_10_nm_film_percent": 49, "width_of_hyperbolic_range_eV": 0.0, "absorption_of_a_small_sphere_in_water_um2_per_um3": {"400 to 700 nm": 10, "700 to 1350 nm": 9.1}, "mean_interband_ε2_from_800_to_2500_nm": 12}, "ground_state": {"method": "r²SCAN+rVV10", "program": "dft", "energy_above_hull_meV_per_atom": 78, "magnetic_order": "ferromagnetic", "kind_of_order_is_decided_in_this_method": false}, "notes_on_the_results": {"notes": ["The free electrons' plasma energy is 2.36 eV (2.8 across c and 1.1 along c). The plasmon is given for light polarised across c, where the crystal conducts best. That polarisation's ε₁ first rises through zero at 0.77 eV, but with an ε₂ of 14 that is too damped to count as a plasmon. The lowest zero that is sharp, or has little loss, is the plasmon at 13.22 eV. By axis, the lowest plasmons are: none under 8 eV (a zero at 0.77 eV is too damped) across c and 5.64 eV (a zero at 0.14 eV is too damped) along c.", "Up to 8 eV, the mean ε₂ of the transitions between bands has local peaks of 15 at 1.1 eV, 13 at 2.9 eV and 12 at 4.6 eV. For light polarised across c, the ε₂ of the transitions between bands is already over 1 at 0.3 eV, the lowest energy that is looked at, so no onset is given. A clear window, in which it stays under 1 just above the plasmon, is looked for only where the plasmon lies under 5 eV.", "At 633 nm, depending on the polarisation, it reflects 26% across c and 33% along c, a contrast of 7 points.", "Between 0.5 and 5 eV, a small sphere of it in water absorbs with its most prominent peak at 1.64 eV, where its cross-section for each volume is 12 μm² per μm³ and ε is 3.1 + 5.8i for the polarisation that absorbs most. By 5 eV that cross-section has risen further, to 57. The sphere's plasmon needs ε₁ near −3.5 and a small ε₂.", "From 0.3 eV, the lowest energy that is looked at, to 0.77 eV, ε₁ is negative for one polarisation and positive for another, and that is the widest of several such stretches. But to count as hyperbolic it has to be larger in size than ε₂ in both, and no such range is 0.05 eV wide. Within that stretch it comes nearest at 0.54 eV, where ε is −8.9 + 18i across c and 8.1 + 16i along c.", "The remaining notes are on the crystal's structure and ground state.", "DFT often gives a metal weak moments that the real one lacks, so this one's may not be real."]}, "run_times": {"this_property": ["r²SCAN+rVV10 single point with independent-particle optics (6 atoms, 512 k-points, 106 bands, k·p interpolation between the k-points, spin-polarised): 89 s on 4 vCPUs (AMD EPYC)."]}}